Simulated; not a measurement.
{"formula": "CuInSe2", "space_group": "I-42d", "property": "sound speeds, the Debye temperature, and rough estimates of the thermal conductivity", "method": {"name": "Christoffel's equation for sound, starting from the crystal as relaxed in BEEF-vdW", "program": "VASP 6.6.1", "run_in": "BEEF-vdW", "by_quantity": ["Debye temperature, longitudinal speed of sound, transverse speed of sound: BEEF-vdW, from the elastic constants"], "in_general": "The elastic constants, from strained cells in the ground state's own method, give the speeds and the Debye temperature. Cahill's model gives the conductivity of a glass, and Slack's formula a rough one for the crystal, with no scattering calculated and the anharmonicity guessed from Poisson's ratio. In our test on 51 measured crystals, with r²SCAN's elastic constants, Slack's was typically off by a factor of 2.6, either way. The ground state's own program gives the stresses. Our own scripts fit the elastic constants to them, and apply the published formulas."}, "structure": {"cell": {"a": 5.925, "c": 11.923}, "sites": [["Cu", "4a", 0, 0, 0], ["In", "4b", 0, 0, 0.5], ["Se", "8d", 0.2214, 0.25, 0.125]], "relaxed_in": "BEEF-vdW", "starting_structure": "a measured one from the Crystallography Open Database"}, "values": {"longitudinal_sound_speed_of_a_polycrystal_in_km/s": 3.75, "shear_sound_speed_of_a_polycrystal_in_km/s": 1.93, "Debye_mean_of_the_sound_speeds_in_km/s": 2.14, "highest_sound_speed_in_any_direction_in_km/s": 4.01, "lowest_sound_speed_in_any_direction_in_km/s": 1.49, "acoustic_impedance_of_a_polycrystal_in_MRayl": 20.0, "Debye_temperature_from_the_elastic_constants_in_K": 215, "least_lattice_thermal_conductivity_at_300_K_by_Cahill's_model_in_W/(m_K)": 0.46, "lattice_thermal_conductivity_at_300_K_by_Slack's_formula_in_W/(m_K)": null}, "notes_on_the_results": {"notes": ["Sound, from the elastic constants by VASP's BEEF-vdW: in a polycrystal 3.75 km/s lengthwise and 1.93 in shear, from a bulk modulus of 48.4 GPa, a shear modulus of 20.0 GPa and a density of 5.34 g/cm³. Its acoustic impedance is 20.0 MRayl.", "The three waves' speeds in km/s are 3.46, 2.30 and 2.30 along a; 3.49, 2.30 and 2.30 along c. Over all directions they range from 1.49 to 4.01.", "Debye temperature: 215 K, from a mean speed of 2.14 km/s, which is over the single crystal's directions and weights the slowest waves most.", "Cahill's model gives 0.46 W/(m K) at 300 K for the conductivity that its lattice would have as a glass, which is roughly the least that it could have.", "In BEEF-vdW it is a metal, whose electrons carry and scatter heat, so Slack's estimate is left out."]}, "run_times": {"this_calculation": ["The learned potential PET-OMat, finite-difference Hessian to precondition DFT's relaxation, 4 runs (8 atoms): 9 to 14 s each on 4 vCPUs (AMD EPYC), summing to 41 s.", "VASP, BEEF-vdW relaxation in a fixed cell for the elastic constants, 4 runs (8 atoms, 12×12×12 k-mesh, 3 steps): 14 to 46 min each on 16 vCPUs (AMD EPYC), summing to 2.1 h.", "Together these used 33 vCPU-hours."]}}